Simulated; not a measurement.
{"formula": "Ca2CuAu3", "space_group": "Fmmm", "property": "electric field gradients and quadrupole couplings", "method": {"name": "r²SCAN", "program": "dft", "known_error": "These runs use's own PAW data, which differ from the ground state's."}, "notes": ["The gradients are for atoms at rest. Vzz is the tensor's principal value of largest size. A coupling is the size of eQVzz/h, for the isotope's tabulated quadrupole moment Q (Stone, IAEA, INDC(NDS)-0833, 2021). A site's number counts its element's sites in the structure's order.", "Spin–orbit coupling is left out, which can move the gradients at and beside Au. In our tests it moved some heavy elements' by next to nothing, and Bi's in Bi₂Se₃ by over half."], "caution": "Some of these results are doubtful; see the notes after them.", "structure": {"cell": {"a": 7.272, "b": 9.126, "c": 15.76}, "sites": [["Ca", "8f", 0.25, 0.25, 0.25], ["Ca", "8g", 0.2484, 0, 0], ["Cu", "8i", 0, 0, 0.3329], ["Au", "8i", 0, 0, 0.1732], ["Au", "16m", 0, 0.2379, 0.413]], "relaxed_in": "r²SCAN", "starting_structure": "a calculated one from the Alexandria database"}, "values": {"sites": {"Ca1": {"Vzz_1e21_V_per_m2": 0.49, "asymmetry": 0.98, "isotope": "43Ca", "quadrupole_coupling_size_MHz": 0.484, "highest_NQR_line_MHz": 0.093}, "Ca2": {"Vzz_1e21_V_per_m2": 0.37, "asymmetry": 0.69, "isotope": "43Ca", "quadrupole_coupling_size_MHz": 0.364, "highest_NQR_line_MHz": 0.074}, "Cu": {"Vzz_1e21_V_per_m2": 4.85, "asymmetry": 0.01, "isotope": "63Cu", "quadrupole_coupling_size_MHz": 25.8, "highest_NQR_line_MHz": 12.9}, "Au1": {"Vzz_1e21_V_per_m2": 23.4, "asymmetry": 0.04, "Vzz_axis": "along a", "isotope": "197Au", "quadrupole_coupling_size_MHz": 309, "highest_NQR_line_MHz": 155}, "Au2": {"Vzz_1e21_V_per_m2": 24.1, "asymmetry": 0.01, "Vzz_axis": "along a", "isotope": "197Au", "quadrupole_coupling_size_MHz": 318, "highest_NQR_line_MHz": 159}}}, "ground_state": {"method": "r²SCAN", "program": "dft", "energy_above_hull_meV_per_atom": 47, "magnetic_order": "none"}, "notes_on_the_results": {"notes": ["By Löwdin's projections in the DFT code, Au1's d orbitals hold 9.74 electrons, and dxy + dx²−y² − (dxz + dyz)/2 − dz² is −0.03, with z along the axis of Vzz; Au2's d orbitals hold 9.74 electrons, and dxy + dx²−y² − (dxz + dyz)/2 − dz² is −0.03, with z along the axis of Vzz. These counts move charge from anions to cations, so they compare only between sites with like neighbours, and to about 0.03 electron. A positive imbalance makes Vzz more positive, but uneven p orbitals, which aren't counted, often outweigh it.", "The gradient at Au1 and Au2 is less sure than the known error says. Those of linear gold(I) were 11 to 38% too small, and those of square-planar gold(III) up to 1.9 mm/s off, most of all where the measured one is near zero.", "At Ca1, Ca2 and Cu, a coarser mesh of k-points may change the gradient by up to a quarter, or by 0.04 × 10²¹ V/m² where it is small.", "Where the asymmetry is near 1, Vzz's sign and axis say little."]}, "run_times": {"this_property": ["r²SCAN single point with electric field gradients (12 atoms, 720 k-points): 78 s on 4 vCPUs (Intel Xeon).", "r²SCAN single point with electric field gradients on a coarser k-mesh as a check (12 atoms, 320 k-points): 1.7 min on 4 vCPUs (Intel Xeon).", "r²SCAN single point (12 atoms, 320 k-points): 48 s on 4 vCPUs (AMD EPYC).", "Together these used 15 vCPU-minutes."]}}